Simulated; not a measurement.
{"formula": "Mg2ScCr3S8", "space_group": "R-3m", "property": "orbital make-up of the electronic states", "method": {"name": "r²SCAN, with Löwdin's projections of the states", "program": "our DFT code", "known_error": "In our tests on 61 crystals, our DFT code and VASP agreed within 0.05 eV on a centre and 1 point on a share nine times in ten, but another choice of orbitals often changes a share by 10 to 60% of itself, and typically moves a centre by 0.1 eV, or by 0.3 for an early metal's d and 0.7 for a metal's p."}, "notes": ["Our DFT code projects the states on free atoms' orbitals, made orthogonal by Löwdin's method, and our own script averages over energy, so counts and shares are approximate.", "A shell's centre is the mean energy of the middle 80% of its filled states, over all its element's atoms, and its marks are the means around their 10% and 90% points. Its count includes its share of the bonds, so a formally empty shell has one too.", "Energies are from the valence-band top, and states are counted down to −17 eV. A shell may have gaps between its marks, so its centre is a mean and needn't be a level. Weight in a distant band can pull a mark far out, and the centre too.", "The shares of the highest filled and the lowest empty state are means over any states that are degenerate with them. Those within 0.3 eV can differ, since a flatter band nearby can outweigh that state.", "The rest of the states lies in shells that aren't named, such as most elements' outer s, or in no orbital, as between the atoms. Most metals' empty p shells aren't projected on, so their neighbours' counts and shares take in part of that weight.", "The d shell of Sc is wide enough to take in part of the neighbours' states, so its weight in the filled states can be too high.", "The remaining notes are on the crystal's structure and ground state.", "r²SCAN can choose the wrong magnetic order, or give one to a crystal that really has none."], "caution": "The crystal's structure or ground state is in some doubt; see the notes after the results.", "structure": {"cell": {"a": 7.28, "c": 17.864}, "sites": [["Mg", "6c", 0, 0, 0.3756], ["Sc", "3a", 0, 0, 0], ["Cr", "9d", 0.5, 0, 0.5], ["S", "6c", 0, 0, 0.2374], ["S", "18h", 0.1549, 0.8451, 0.0919]], "relaxed_in": "r²SCAN", "starting_structure": "a calculated one from the Materials Project"}, "values": {"filled_shells": {"Sc 3d": {"electrons_per_atom": 1.6, "centre_eV": null, "lower_mark_eV": null, "upper_mark_eV": -1.0}, "Cr 3d": {"electrons_per_atom": 4.6, "centre_eV": -1.84, "lower_mark_eV": -4.7, "upper_mark_eV": -0.5}, "S 3p": {"electrons_per_atom": 4.9, "centre_eV": -2.44, "lower_mark_eV": -4.2, "upper_mark_eV": -0.7}}, "shares_within_0.3_eV_of_the_valence_band_top_percent": {"S 3p": 68, "Cr 3d": 29, "Sc 3d": 1, "the rest": 3}, "shares_within_0.3_eV_of_the_conduction_band_bottom_percent": {"Cr 3d": 55, "S 3p": 26, "Sc 3d": 5, "the rest": 13}, "shares_of_the_highest_filled_state_percent": {"S 3p": 66, "Cr 3d": 32, "the rest": 2}, "shares_of_the_lowest_empty_state_percent": {"Cr 3d": 57, "S 3p": 24, "Sc 3d": 6, "the rest": 13}}, "ground_state": {"method": "r²SCAN", "program": "our DFT code", "energy_above_hull_meV_per_atom": 21, "magnetic_order": "antiferromagnetic"}, "notes_on_the_results": {"notes": ["Part of Sc 3d lies far down, among the s bands, which pull its lower mark down to −9.9 eV, and can pull its centre too, which comes out at −2.90 eV, so neither is given as a value.", "The remaining notes are on the crystal's structure and ground state.", "Without a U, the gap in r²SCAN of a compound with moments on an open d shell can be several times too narrow."]}, "run_times": {"this_property": ["Our DFT code, r²SCAN single point with density of states (28 atoms, 4×4×4 k-mesh, 9×9×9 k-mesh for the density of states, spin-polarised): 58 s on 16 vCPUs (AMD EPYC)."]}}